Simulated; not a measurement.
{"formula": "Rb2Tl3InBr6", "space_group": "C2/m", "property": "band gap", "method": {"name": "HSE06, without phonons or spin–orbit coupling, but for the values that name the coupling", "program": "dft", "known_error": "In our tests on 150 semiconductors to which it gave 1 to 4 eV, HSE06 missed the measured gap by 0.3 eV on average, and was up to about 1 eV too narrow in ionic ones."}, "notes": ["HSE06's band edges were sought on its k-mesh, at points where the ground state's bands lie at or near their edges, and where its own levels pointed to a narrower gap. So a place that symmetry doesn't fix is usually taken from those bands, and is only rough.", "The change that spin–orbit coupling makes to the gap is from HSE06 made self-consistent with it.", "In our tests on five halides of Tl or Pb, HSE06's gap with the coupling was 0.4 to 1.0 eV narrower than the measured one.", "Coordinates of k are in the reciprocal axes of the conventional cell."], "structure": {"cell": {"a": 20.576, "b": 4.722, "c": 9.442, "beta": 103.38}, "sites": [["Rb", "4i", 0.3349, 0, 0.1698], ["Tl", "2a", 0, 0, 0], ["Tl", "4i", 0.3322, 0, 0.6663], ["In", "2c", 0, 0, 0.5], ["Br", "4i", 0.1644, 0, 0.5763], ["Br", "4i", 0.1653, 0, 0.0861], ["Br", "4i", 0.4971, 0, 0.7469]], "relaxed_in": "r²SCAN+rVV10", "starting_structure": "a calculated one from the Alexandria database"}, "values": {"band_gap_eV": 2.94, "gap_type": "indirect, but nearly direct", "valence_top_at": "near k = (0, 0.5, 0)", "conduction_bottom_at": "zone-boundary point k = (1, 0, 0)", "least_direct_gap_eV": 2.97, "least_direct_gap_at": "zone-boundary point k = (0.5, 0.5, 0)", "band_gap_with_spin_orbit_eV": 2.81, "least_direct_gap_with_spin_orbit_eV": 2.83}, "ground_state": {"method": "r²SCAN+rVV10", "program": "dft", "energy_above_hull_meV_per_atom": 38, "band_gap_eV": 2.49, "band_gap_with_spin_orbit_eV": 2.36, "magnetic_order": "none"}, "run_times": {"this_property": ["HSE06 single point with band energies, 2 runs (12 atoms): 10 s (10 k-points, bands at 3 k-points) and 15 s (30 k-points, bands at 6 k-points) on 16 vCPUs (AMD EPYC).", "HSE06+SOC single point with band energies (12 atoms, 10 k-points, bands at 3 k-points): 46 s on 16 vCPUs (AMD EPYC).", "Together these used 19 vCPU-minutes."]}}